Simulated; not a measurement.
{"formula": "YZr5", "space_group": "Cm", "property": "Bader charges", "method": {"name": "r²SCAN, with Bader's analysis of the density", "program": "our DFT code", "known_error": "In our tests on over 100 crystals, our DFT code's and VASP's mean charges of an element differed by 0.01 e in the median, and by about 0.3 e at most, in perchlorates, where our DFT code's match a calculation with all the electrons."}, "notes": ["Sites are numbered by element in the order of the structure's list, and are given only where an element's atoms differ by 0.05 e or more.", "A Bader charge is not an oxidation state: in a salt it's usually smaller, and in an alloy it also counts how the atoms share the space.", "Our own script averages the atoms' charges, and gives any maximum of the density on a bond between two like atoms of a non-metal or metalloid to those atoms.", "Electrons between the atoms, as in an electride, count as an atom's unless the density has a maximum there."], "caution": "The crystal's structure or ground state is in some doubt; see the notes after the results.", "values": {"mean_charges_e": {"Y": 0.98, "Zr": -0.2}, "charges_of_unlike_sites_e": {"Zr1": -0.01, "Zr2": -0.25, "Zr3": -0.31, "Zr4": -0.09, "Zr5": -0.33}, "mean_basin_volumes_Å3": {"Y": 18.9, "Zr": 25.8}}, "structure": {"cell": {"a": 11.91, "b": 3.295, "c": 7.741, "beta": 103.21}, "sites": [["Y", "2a", 0, 0, 0], ["Zr", "2a", 0.0526, 0, 0.6057], ["Zr", "2a", 0.3259, 0, 0.659], ["Zr", "2a", 0.3879, 0, 0.2863], ["Zr", "2a", 0.6686, 0, 0.3381], ["Zr", "2a", 0.7257, 0, 0.9435]], "relaxed_in": "r²SCAN", "starting_structure": "a calculated one from the Alexandria database"}, "ground_state": {"method": "r²SCAN", "program": "our DFT code", "energy_above_hull_meV_per_atom": 64, "magnetic_order": "none"}, "notes_on_the_results": {"notes": ["The remaining notes are on the crystal's structure and ground state.", "Another structure of this formula, one from OQMD in space group P-62m, lies 16 meV per atom below the crystal."]}, "run_times": {"this_property": ["Our DFT code, r²SCAN single point with Bader charges (6 atoms, 750 k-points): 36 s on 16 vCPUs (Intel Xeon)."]}}